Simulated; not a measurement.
{"what": "the O 1s and Zr 3d XPS lines at a defect", "defect": "interstitial H", "place": "0.8 Å into the amorphous SiO₂ from interface 1, amorphous ZrO₂ under amorphous SiO₂", "stack": "amorphous ZrO₂ on amorphous SiO₂", "series": ["XPS lines: interstitial H beside site 222 in a stack of amorphous HfO₂ on amorphous SiO₂, and in stacks of the same bonding, by the share of Zr among Hf and Zr"], "model": "The clean cell has 225 atoms and is 11.0 × 11.0 Å in the plane. It repeats 12 Å of amorphous ZrO₂ and 12 Å of amorphous SiO₂, with no vacuum. The periodic stack has 12 Å of amorphous ZrO₂ and 12 Å of amorphous SiO₂, with two abrupt interfaces and no hydrogen. Both glasses were melted and quenched together, with walls to keep their cations from mixing, on the learned potential NEP89, and then annealed on the learned potential PET-MAD, while a restraint kept the layers from polarising along the normal. This one was chosen from 12 that r²SCAN relaxed, by their energies, gaps, built-in fields and odd coordinations. It was made with Hf, of which Zr then replaced all. r²SCAN aged it by keeping whichever of 483 local disturbances lowered it, and relaxed its atoms and its period at a fixed area. It is one model of many possible local structures.", "method": "XPS binding energies by ΔSCF in VASP 6.6.1, with plane waves to 420 eV and PAW potentials, in the screened hybrid HSE06, the meta-GGA r²SCAN and the GGA PBEsol, each self-consistent. A binding energy is the total energy with one core electron taken from one atom, less the ground state's, with the atoms held. The valence electrons relax about the hole. The hole is spherical and has no spin, and the other core electrons are frozen, so there are no multiplets, spin–orbit splittings, satellites or widths. The structures were relaxed beforehand in our DFT code's HSE06. The runs have the one k-point (¼, ¼, ¼). The electron leaves the cell, and the hole's periodic images are removed by this study's own solution of Komsa and Pasquarello's model, with the layers' calculated optical permittivities. That leaves a lone hole at its nearest interface, with the thick layer on each side going on for ever, and with any layer of under 8.5 Å between them as it is. No layer has free carriers. The defect has the lowest form that a search found near its site, from starts that were built by rule or proposed by learned potentials. It's named as it was built, and its bonds show what it became. Only a few of the added and near atoms have a hole. Most near ones were picked for a bond to an added atom or for the largest change of their potential in our DFT code, so they aren't typical. Each charge has the spin that a search for lower electronic states found in our DFT code, and keeps it with the hole. Of the charges that stayed at the defect, those given are up to three that HSE06 has lowest as the Fermi level crosses the gap of amorphous ZrO₂, with the one at its top, and the neutral one of a bare O vacancy. None under −4 was tried, and those over +4 only for some impurities and added protons. The defect's own images are removed by that model too, with static permittivities, and its cell is lined up with the clean stack at the far atoms. The PAW files are H, O, Si_GW and Zr_sv. VASP's warning from BRMIX comes once, as a charged cell's run starts from neutral atoms' densities, and is harmless there. Where mixing didn't settle, a run went on by direct minimisation, and any error from FEXCP is that first try's.", "known_errors": "Against measurements, this study's HSE06 values (r²SCAN's at metals) were off on average by 0.32 eV (28.4%) in 55 shifts of atoms at interfaces or defects (with the right sign in 50 of the 51 of 0.3 eV or more), 0.33 eV (12.1%) in 16 shifts between layers (with the right sign in 16 of the 16 of 0.3 eV or more) and 0.42 eV (42% of a typical shift of 1 eV) in 38 lines counted from another element's or from a metal's Fermi level. Our marks are 25% with nine right signs in ten for each of the first two groups, and 0.5 eV for the third. By those, the first misses. Without GeO₂'s values, whose miss led us to change Ge's PAW file, the first group was 0.29 eV (26.6%) off, and the first misses. 49 more measured values have no calculated one. A measured peak's assignment to a bonding is itself often inferred, and some were measured on another shell, as Ga's and Ge's 3d. Of the shifts in the first two groups, O's 12 were 0.50 eV (32.1%) off. As a test of the frozen core, HSE06's shifts between gas molecules were set against all-electron ΔSCF in PySCF: O 1s was, on average over 15 shifts, 0.02 eV (1%) off; Zr 3d was, in one shift, 0.09 eV (4%) too large. In r²SCAN, a cell of twice the area moved six shifts in three clean stacks by up to 0.04 eV (4% of a shift of 1 eV), and a 4 × 4 mesh of k-points by up to 0.01. A shift between two layers includes this model's interface dipole. Its error can only be judged from the band offsets, which have the functional's own error too. Over this study's defects the size checks average 0.02, 0.03 and 0.07 eV at charges 0, ±1 and ±2 (about 9, 3 and 6% of the initial-state changes), though far-reaching forms have none. At ±3 and ±4, where few have one, the correction for the defect's images averages 0.4 eV (25%). No higher charge has one, so those are the least sure. ", "notes": ["With the defect in charge +1, 7 bonds beyond the defect's own atoms have formed or broken, so the changes include a rearrangement of the stack.", "With the defect in charge −1, 9 bonds beyond the defect's own atoms have formed or broken, so the changes include a rearrangement of the stack."], "conventions": "A shift is positive where the binding energy is higher, and counts from a layer's mean line in the clean stack: O 1s and Zr 3d from that of the amorphous ZrO₂. A mean line is that of the layer's regular inner atoms, with their mean initial state and the mean screening of up to three of them. A shift's initial-state part is that of the core's Kohn–Sham level in the ground state, and its final-state part is the rest, which comes from how the hole is screened. Each binding energy is calculated as a difference from the same line in a gas, and put on an absolute scale by the measured O 1s at 539.9 eV in H₂O (as given in Huang, J. Chem. Theory Comput., 20, 7990, 2024). A shift uses no measured value. The valence edge of amorphous ZrO₂ is its bulk's, at the layer's middle in the clean stack, in each functional's own bands, and a crystal's includes spin–orbit coupling. Its distance from this cell's last filled level is our DFT code's, with r²SCAN's for PBEsol. A measurement from the Fermi level is higher by that level's height over the edge. An IAO charge is an atom's charge in our DFT code's intrinsic atomic orbitals, in HSE06, without the hole. Atoms keep their numbers in the clean stack. A depth counts from the plane that divides two layers, which an interface's own atoms can lie on either side of. Interface 1 is amorphous ZrO₂ under amorphous SiO₂. Interface 2 is amorphous ZrO₂ over amorphous SiO₂. Added atoms follow the last. A change is an atom's binding energy with the defect, less its own in the clean stack. Places in Å count from the defect's centre, with z across the layers.", "mean_lines_of_the_clean_stack": [{"line": "Zr 3d", "layer": "amorphous ZrO₂", "inner_atoms": 24, "of_which_a_hole_counts_in_the_mean": 3, "shift_eV": "the zero", "Zr 3d binding energy from the valence edge of amorphous ZrO₂, less that of gaseous ZrF₄ from the vacuum, eV": {"HSE06": -11.93, "r²SCAN": -11.14, "PBEsol": -10.85}, "standard_deviation_of_their_initial_state_shifts_in_PBEsol_eV": 0.24, "slope_of_the_layer's_initial_state_shifts_along_z_in_PBEsol_eV_per_nm": -0.21, "part of the line that is screening by the other layers, in the continuum model, eV": 0.05}, {"line": "O 1s", "layer": "amorphous ZrO₂", "inner_atoms": 40, "of_which_a_hole_counts_in_the_mean": 3, "shift_eV": "the zero", "O 1s binding energy from the valence edge of amorphous ZrO₂, eV": {"HSE06": 527.33, "r²SCAN": 528.03, "PBEsol": 528.45}, "standard_deviation_of_their_initial_state_shifts_in_PBEsol_eV": 0.23, "slope_of_the_layer's_initial_state_shifts_along_z_in_PBEsol_eV_per_nm": -0.21, "part of the line that is screening by the other layers, in the continuum model, eV": 0.06}, {"line": "O 1s", "layer": "amorphous SiO₂", "inner_atoms": 34, "of_which_a_hole_counts_in_the_mean": 3, "shift_eV": {"HSE06": 1.91, "r²SCAN": 1.99, "PBEsol": 1.88}, "O 1s binding energy from the valence edge of amorphous ZrO₂, eV": {"HSE06": 529.24, "r²SCAN": 530.02, "PBEsol": 530.33}, "standard_deviation_of_their_initial_state_shifts_in_PBEsol_eV": 0.18, "slope_of_the_layer's_initial_state_shifts_along_z_in_PBEsol_eV_per_nm": -0.13, "part of the line that is screening by the other layers, in the continuum model, eV": -0.1}], "the_same_atoms_in_the_clean_stack": [{"atom": "O91", "place": "2.1 Å into the amorphous ZrO₂ from interface 1", "bonds_angstrom": {"Zr10": 2.085, "Zr8": 2.087, "Zr20": 2.101}, "bond_angles_degrees": [107, 107, 117], "iao_charge": -0.79, "O 1s shift, eV": {"HSE06": 0.13, "r²SCAN": 0.13, "PBEsol": 0.11}, "parts_of_PBEsol's_shift_eV": {"initial_state": 0.06, "final_state": 0.05}}, {"atom": "Zr10", "place": "1.7 Å into the amorphous ZrO₂ from interface 1", "bonds_angstrom": {"O179": 1.936, "O177": 2.054, "O215": 2.072, "O91": 2.085, "O195": 2.181, "O220": 2.668}, "iao_charge": 1.64, "Zr 3d shift, eV": {"HSE06": 0.12, "r²SCAN": 0.12, "PBEsol": 0.11}, "parts_of_PBEsol's_shift_eV": {"initial_state": -0.03, "final_state": 0.14}}, {"atom": "O83", "place": "0.7 Å into the amorphous SiO₂ from interface 1", "bonds_angstrom": {"Si131": 1.649, "Si134": 1.659, "Zr23": 2.348}, "bond_angles_degrees": [114, 120, 126], "iao_charge": -0.9, "O 1s shift, eV": {"HSE06": 2.32, "r²SCAN": 2.35, "PBEsol": 2.21}, "parts_of_PBEsol's_shift_eV": {"initial_state": 0.82, "final_state": 1.39}}], "with_the_defect": [{"charge": "+1", "net_spin_moment_mu_B": 0, "Fermi levels at which our DFT code's HSE06 has it lowest of the charges that stayed at the defect, in eV over the valence edge of amorphous ZrO₂ where that layer comes nearest, in a gap of 5.06 eV": [0.0, 3.64], "place": "0.9 Å into the amorphous ZrO₂ from interface 1", "new_bonds_angstrom": {"Zr14–O50": 2.31, "Zr20–O80": 2.81, "Zr39–O105": 2.43, "O91–H226": 0.96}, "broken_bonds_angstrom": {"Zr9–O204": 2.98, "Zr11–O69": 3.3, "Zr20–O50": 3.02, "Zr28–O89": 3.1}, "atoms_with_a_hole": [{"atom": "O91", "which": "bonded to the added H", "place": "1.8 Å into the amorphous ZrO₂ from interface 1", "bonds_angstrom": {"H226": 0.962, "Zr10": 2.236, "Zr8": 2.252, "Zr20": 2.504}, "iao_charge": -0.82, "O 1s shift, eV": {"HSE06": 2.12, "r²SCAN": 2.08, "PBEsol": 1.9}, "parts_of_PBEsol's_shift_eV": {"initial_state": 0.92, "final_state": 0.98}, "change_eV": {"HSE06": 1.99, "r²SCAN": 1.96, "PBEsol": 1.79}, "parts_of_PBEsol's_change_eV": {"initial_state": 0.87, "final_state": 0.92}}, {"atom": "Zr10", "which": "2.8 Å from the defect's centre", "place": "1.8 Å into the amorphous ZrO₂ from interface 1", "bonds_angstrom": {"O179": 1.939, "O215": 2.031, "O177": 2.039, "O195": 2.103, "O91": 2.236, "O220": 2.553}, "iao_charge": 1.63, "Zr 3d shift, eV": {"HSE06": 0.27, "r²SCAN": 0.25, "PBEsol": 0.21}, "parts_of_PBEsol's_shift_eV": {"initial_state": 0.07, "final_state": 0.14}, "change_eV": {"HSE06": 0.15, "r²SCAN": 0.13, "PBEsol": 0.1}, "parts_of_PBEsol's_change_eV": {"initial_state": 0.1, "final_state": 0.0}}, {"atom": "O83", "which": "3.6 Å from the defect's centre", "place": "0.7 Å into the amorphous SiO₂ from interface 1", "bonds_angstrom": {"Si131": 1.647, "Si134": 1.663, "Zr23": 2.371}, "bond_angles_degrees": [115, 120, 125], "iao_charge": -0.9, "O 1s shift, eV": {"HSE06": 2.39, "r²SCAN": 2.42, "PBEsol": 2.26}, "parts_of_PBEsol's_shift_eV": {"initial_state": 0.89, "final_state": 1.37}, "change_eV": {"HSE06": 0.07, "r²SCAN": 0.06, "PBEsol": 0.06}, "parts_of_PBEsol's_change_eV": {"initial_state": 0.06, "final_state": 0.0}}], "near_atoms_angstrom": {"H226": [0.0, 0.0, 0.0], "O91": [0.1, -0.4, -0.87], "O71": [1.9, 1.55, 0.6], "Zr10": [1.23, -2.32, -0.83], "Zr8": [0.83, 1.02, -2.46], "O193": [-0.03, 2.53, -1.51], "O61": [0.71, 0.82, 2.89], "Zr20": [-1.85, -1.22, -2.21], "O179": [1.14, -2.73, 1.06], "O222": [-2.86, -1.28, -0.35], "Si131": [1.38, 2.02, 2.04], "O69": [-1.24, 0.6, -2.9], "O195": [-0.73, -2.78, -1.42], "O177": [2.94, -1.28, -0.46], "O220": [1.77, -0.84, -2.84], "O83": [0.26, 3.17, 1.69], "Zr34": [-2.1, 2.36, -1.96]}, "PBEsol's initial-state changes of the near atoms' lines, with no hole, eV": {"O91 1s": 0.87, "O71 1s": 0.19, "Zr10 3d": 0.1, "Zr8 3d": 0.29, "O193 1s": 0.14, "O61 1s": 0.19, "Zr20 3d": 0.05, "O179 1s": 0.23, "O222 1s": 0.21, "Si131 2p": 0.15, "O69 1s": 0.16, "O195 1s": 0.2, "O177 1s": 0.11, "O220 1s": 0.24, "O83 1s": 0.06, "Zr34 3d": 0.16}}, {"charge": "−1", "net_spin_moment_mu_B": 0, "Fermi levels at which our DFT code's HSE06 has it lowest of the charges that stayed at the defect, in eV over the valence edge of amorphous ZrO₂ where that layer comes nearest, in a gap of 5.06 eV": [3.65, 5.06], "place": "0.4 Å into the amorphous SiO₂ from interface 1", "new_bonds_angstrom": {"Zr6–O79": 2.47, "Zr10–O72": 2.31, "Zr10–H226": 1.81, "Zr23–O215": 2.07, "Zr24–O77": 2.67, "Zr36–O179": 2.15}, "broken_bonds_angstrom": {"Zr10–O215": 3.98, "Zr10–O220": 3.38, "Zr35–O43": 3.12, "Zr36–O162": 3.28}, "atoms_with_a_hole": [{"atom": "O91", "which": "2.6 Å from the defect's centre", "place": "2.1 Å into the amorphous ZrO₂ from interface 1", "bonds_angstrom": {"Zr10": 2.059, "Zr8": 2.066, "Zr20": 2.128}, "bond_angles_degrees": [105, 108, 123], "iao_charge": -0.78, "O 1s shift, eV": {"HSE06": 0.04, "r²SCAN": 0.05, "PBEsol": 0.05}, "parts_of_PBEsol's_shift_eV": {"initial_state": -0.01, "final_state": 0.06}, "change_eV": {"HSE06": -0.1, "r²SCAN": -0.08, "PBEsol": -0.06}, "parts_of_PBEsol's_change_eV": {"initial_state": -0.07, "final_state": 0.01}}, {"atom": "Zr10", "which": "bonded to the added H", "place": "1.0 Å into the amorphous ZrO₂ from interface 1", "bonds_angstrom": {"H226": 1.813, "O91": 2.059, "O177": 2.074, "O195": 2.119, "O179": 2.176, "O72": 2.311}, "iao_charge": 1.48, "Zr 3d shift, eV": {"HSE06": -0.47, "r²SCAN": -0.39, "PBEsol": -0.36}, "parts_of_PBEsol's_shift_eV": {"initial_state": -0.42, "final_state": 0.06}, "change_eV": {"HSE06": -0.59, "r²SCAN": -0.51, "PBEsol": -0.48}, "parts_of_PBEsol's_change_eV": {"initial_state": -0.4, "final_state": -0.08}}, {"atom": "O83", "which": "3.8 Å from the defect's centre", "place": "0.7 Å into the amorphous SiO₂ from interface 1", "bonds_angstrom": {"Si131": 1.625, "Si134": 1.634, "Zr23": 2.726}, "bond_angles_degrees": [112, 120, 128], "iao_charge": -0.92, "O 1s shift, eV": {"HSE06": 1.58, "r²SCAN": 1.64, "PBEsol": 1.53}, "parts_of_PBEsol's_shift_eV": {"initial_state": 0.08, "final_state": 1.45}, "change_eV": {"HSE06": -0.74, "r²SCAN": -0.71, "PBEsol": -0.67}, "parts_of_PBEsol's_change_eV": {"initial_state": -0.75, "final_state": 0.08}}], "near_atoms_angstrom": {"H226": [0.0, 0.0, 0.0], "Zr10": [0.55, -0.97, -1.43], "O61": [0.76, 1.67, 1.82], "O72": [-0.77, -2.45, -0.25], "O91": [-0.27, 0.56, -2.54], "O49": [-1.97, 0.24, 1.93], "O179": [1.73, -2.35, -0.24], "Si122": [1.35, 0.39, 2.61], "O71": [2.05, 2.08, -0.55], "O88": [2.52, -0.24, 1.66], "Si131": [1.44, 2.71, 0.78], "O177": [2.53, -0.54, -1.87], "O90": [0.14, -0.55, 3.15], "Si126": [0.51, -3.3, 0.31], "O195": [-0.73, -1.97, -2.79], "O222": [-2.88, -0.79, -1.85], "Si125": [-2.73, 1.65, 1.62], "O83": [0.3, 3.76, 0.31]}, "PBEsol's initial-state changes of the near atoms' lines, with no hole, eV": {"Zr10 3d": -0.4, "O61 1s": -0.36, "O72 1s": 0.47, "O91 1s": -0.07, "O49 1s": -0.25, "O179 1s": 0.31, "Si122 2p": -0.29, "O71 1s": -0.28, "O88 1s": -0.1, "Si131 2p": -0.38, "O177 1s": -0.21, "O90 1s": -0.22, "Si126 2p": 0.16, "O195 1s": 0.06, "O222 1s": -0.15, "Si125 2p": -0.15}}], "agreement_of_the_functionals_on_the_changes": {"margin": 0.1, "all methods": {"on_each_atom's_sign": {"agree": 3, "disagree": 0, "too_close_to_tell": 3}, "on_each_pair's_order": {"agree": 14, "disagree": 0, "too_close_to_tell": 1}}, "r²SCAN against HSE06": {"on_each_atom's_sign": {"agree": 4, "disagree": 0, "too_close_to_tell": 2}, "on_each_pair's_order": {"agree": 14, "disagree": 0, "too_close_to_tell": 1}, "mean_difference": 0.0117, "mean_absolute_difference_as_percent_of_the_mean_size": 5.2, "mean_absolute_difference_in_changes_between_atoms_as_percent_of_their_mean_size": 4.6}, "PBEsol against HSE06": {"on_each_atom's_sign": {"agree": 3, "disagree": 0, "too_close_to_tell": 3}, "on_each_pair's_order": {"agree": 14, "disagree": 0, "too_close_to_tell": 1}, "mean_difference": -0.00667, "mean_absolute_difference_as_percent_of_the_mean_size": 13.2, "mean_absolute_difference_in_changes_between_atoms_as_percent_of_their_mean_size": 12.2}}, "median minutes for one hole on 32 CPUs, with each functional starting from the last one's orbitals": {"PBEsol": 3.2, "r²SCAN": 4.4, "HSE06": 22.2}, "run_times": ["single points of the ground state in VASP, in PBEsol, then r²SCAN, then HSE06, 3 runs (225 to 226 atoms): 1,690 to 2,907 s each on 32 vCPUs (AMD EPYC, Intel Xeon).", "single points with a core hole in VASP, in PBEsol, then r²SCAN, then HSE06, 18 runs (225 to 226 atoms): 1,183 to 2,760 s each on 32 vCPUs (AMD EPYC, Intel Xeon)."]}